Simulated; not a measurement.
{"formula": "BiMgO3", "space_group": "R3", "property": "spontaneous polarisation and its reversal", "method": {"name": "r²SCAN, with a search for a non-polar structure from which the Berry phase could be followed, at 0 K", "program": "The DFT code, with our own scripts for that search", "known_error": "In our tests on eight crystals a second program repeated the reference's energy within about 4 meV per atom, but those references all had sound paths to their crystals, and lay less than 200 meV per atom above them."}, "notes": ["The reference was relaxed with its symmetry held, and is given with its own axes, origin and order of sites.", "The search went on to far references, which take a large shear, or a shift of over 1.2 Å for some atom or 0.56 Å as a root mean square.", "Of five far references that were found, DFT was given only the two that a learned potential, PET-OMat, chose after relaxing each itself. No value here is the potential's.", "References were sought only in the crystal's primitive cell. An antipolar order that needs a larger cell wasn't tried, and could lie far lower, even below the crystal.", "The values leave out spin–orbit coupling.", "The remaining notes are on the crystal's structure and ground state.", "The gap in r²SCAN is typically 20 to 30% too narrow, by our tests."], "caution": "Some of these results are doubtful; see the notes after them.", "values": {"spontaneous_polarisation_μC_per_cm2": null, "switching_barrier_upper_bound_meV_per_atom": null, "polar_well_depth_upper_bound_meV_per_atom": null, "ideal_switching_field_upper_bound_MV_per_cm": null, "reference_energy_above_the_crystal_meV_per_atom": 67.4, "reference_structure": {"space_group": "R-3", "cell": {"a": 5.557, "c": 14.376}, "sites": [["Bi", "6c", 0, 0, 0.1383], ["Mg", "6c", 0, 0, 0.3537], ["O", "18f", 0.0178, 0.3005, 0.2522]]}}, "structure": {"cell": {"a": 5.542, "c": 14.216}, "sites": [["Bi", "3a", 0, 0, 0], ["Bi", "3a", 0, 0, 0.2738], ["Mg", "3a", 0, 0, 0.4829], ["Mg", "3a", 0, 0, 0.7745], ["O", "9b", 0.017, 0.313, 0.8731], ["O", "9b", 0.0289, 0.6151, 0.0435]], "relaxed_in": "r²SCAN", "starting_structure": "a calculated one from the Alexandria database"}, "ground_state": {"method": "r²SCAN", "program": "dft", "energy_above_hull_meV_per_atom": 76, "magnetic_order": "none"}, "notes_on_the_results": {"notes": ["No polarisation or barrier is given. The reference is a non-polar structure halfway to the reversed crystal, but it has no gap, or one under 0.15 eV, in r²SCAN (whose gaps are usually too narrow). Each atom is taken straight to a nearby place of its kind in the reversed copy, so routes on which a group turns far, and most on which layers slide, aren't tried.", "With no path to it, a reference this high says little of how firmly the crystal is polar, and no depth is given for the polar well.", "A far one, in space group R32, lies 63.3 meV per atom above the crystal. It gives no polarisation, since it has no gap, or one under 0.15 eV, in r²SCAN (whose gaps are usually too narrow).", "A far one, in space group R32, lies 255 meV per atom above the crystal. It gives no polarisation, since it has no gap, or one under 0.15 eV, in r²SCAN (whose gaps are usually too narrow)."]}, "run_times": {"this_property": ["r²SCAN relaxation, 3 runs (10 atoms, 4×4×4 k-mesh): from 9 s (6 steps) to 16 s (10 steps) on 4 vCPUs (AMD EPYC), summing to 40 s.", "r²SCAN relaxation, 3 runs (10 atoms): from 6 s (320 k-points, 5 steps) to 8 s (7×7×7 k-mesh, 5 steps) on 16 vCPUs (AMD EPYC), summing to 22 s.", "r²SCAN single point (10 atoms, 9×9×9 k-mesh): 9 s on 16 vCPUs (AMD EPYC).", "r²SCAN single point, 2 runs (10 atoms, 9×9×9 k-mesh): 17 to 19 s each on 4 vCPUs (AMD EPYC).", "The learned potential PET-OMat, screening of polarisation-switching paths (10 atoms, 5 paths): 27 s on 4 vCPUs (AMD EPYC).", "Together these used 15 vCPU-minutes."]}}